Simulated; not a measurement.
{"formula": "SrZnOS", "space_group": "Pca2_1", "property": "electric field gradients and quadrupole couplings", "method": {"name": "r²SCAN", "program": "dft", "known_error": "In our tests on 74 crystals, 83 quadrupole couplings of various elements lay typically 10% from the measured ones, and within 25% four times in five, though small ones can be far off."}, "notes": ["The gradients are for atoms at rest. Vzz is the tensor's principal value of largest size. A coupling is the size of eQVzz/h, for the isotope's tabulated quadrupole moment Q (Stone, IAEA, INDC(NDS)-0833, 2021).", "The remaining notes are on the crystal's structure and ground state.", "The gap in r²SCAN is typically 20 to 30% too narrow, by our tests."], "caution": "Some of these results are doubtful; see the notes after them.", "values": {"sites": {"Sr": {"Vzz_1e21_V_per_m2": -4.86, "asymmetry": 0.95, "isotope": "87Sr", "quadrupole_coupling_size_MHz": 35.9, "highest_NQR_line_MHz": 5.51}, "Zn": {"Vzz_1e21_V_per_m2": 4.98, "asymmetry": 0.41, "Vzz_axis": "at 83° to its shortest bond (to O)", "isotope": "67Zn", "quadrupole_coupling_size_MHz": 14.7, "highest_NQR_line_MHz": 4.28}, "O": {"Vzz_1e21_V_per_m2": -6.41, "asymmetry": 0.32, "isotope": "17O", "quadrupole_coupling_size_MHz": 3.97, "highest_NQR_line_MHz": 1.17}, "S": {"Vzz_1e21_V_per_m2": 4.76, "asymmetry": 0.41, "isotope": "33S", "quadrupole_coupling_size_MHz": 7.98, "highest_NQR_line_MHz": 4.1}}}, "structure": {"cell": {"a": 6.036, "b": 8.904, "c": 5.818}, "sites": [["Sr", "4a", 0.0027, 0.179, 0], ["Zn", "4a", 0.0966, 0.5731, 0.0677], ["O", "4a", 0.1089, 0.5619, 0.4135], ["S", "4a", 0.0013, 0.1667, 0.5012]], "relaxed_in": "r²SCAN", "starting_structure": "a calculated one from the Open Quantum Materials Database"}, "ground_state": {"method": "r²SCAN", "program": "dft", "energy_above_hull_meV_per_atom": 35, "magnetic_order": "none"}, "notes_on_the_results": {"notes": ["Where the asymmetry is near 1, Vzz's sign and axis say little.", "The remaining notes are on the crystal's structure and ground state.", "The crystal lies 35 meV per atom above another structure of this formula, one from OQMD in space group P6_3mc."]}, "run_times": {"this_property": ["r²SCAN single point with electric field gradients (16 atoms, 120 k-points): 18 s on 4 vCPUs (AMD EPYC)."]}}